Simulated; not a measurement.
{"material": "KNbO₃/AgTaO₃ on AgTaO₃(001)", "family": "junctions of perovskite oxides", "design": {"substrate": "AgTaO3", "face": "001", "first": "KNbO3", "second": "AgTaO3"}, "junction": "KNbO₃/AgTaO₃ on AgTaO₃(001)", "structure": "perovskite", "substrate": "AgTaO₃", "face": "(001)", "method": {"program": "dft", "version": "0.2.0 for most permittivities and relaxations of superlattices", "settings": "PAW at 520 eV. Each layer is relaxed in r²SCAN as a strained bulk crystal. Its band edges are those of a dielectric-dependent hybrid, which is PBE0 with its share of exact exchange set once to the inverse of the layer's electronic permittivity in r²SCAN. r²SCAN adds the shifts from a finer k-mesh and from spin–orbit coupling. The potentials at the atoms of an r²SCAN superlattice line up the two layers, whose middles are held while the interfaces relax, and the barriers are the mean of its two interfaces'."}, "check_against_measurements": {"summary": "The barrier for holes was compared with five measured junctions (Schafranek et al., 2011; Treske et al., 2015; Baniecki et al., 2017; Kim et al., 2019; Hoffmann et al., 2026), which are too few for a verdict. Two of the five are photoemission values that their authors think 0.3 and 0.4 eV too small, and two more junctions were left out since laboratories disagree. Its mean error was 0.58 eV in a value, more than the measured values' mean size of 0.34 eV, and 0.43 eV in a change between two junctions, which beats predicting no change (0.73 eV) only through one of the five. Two barriers calculated as 1.1 eV were measured as 0.16 and 0.30 eV, and one calculated as −0.54 eV as 0.15 eV. HSE06, which hadn't been chosen beforehand, did better on the same five, with 0.37 eV in a value and 0.16 eV in a change. The barrier for electrons did worse than predicting no change, with a mean error of 1.2 eV on six junctions, whose values were derived from valence offsets and gaps, or from tunnelling fits that their authors call underestimates (Kim et al., 2017 and 2019; Cho et al., 2021). Alloys and the gaps are unchecked.", "properties": {"barrier for holes": {"bar": "missed, with too few cases, an error in a change of 0.43 eV, against a bar of 0.35 and 0.73 for predicting no change, and an error in a value of 0.58 eV, against a bar of 0.17", "least_change_taken_as_resolved": "0.75 eV"}}, "failed": {"barrier for electrons": "an error in a change of 0.83 eV, against a bar of 0.13 and 0.27 for predicting no change"}}, "warnings": "An alloy is one small ordered cell, the interfaces are undoped, and the atoms don't vibrate. Whether a layer could be grown, or would relax its strain, separate or take another structure, is untested. Each bulk layer keeps a centre of inversion, so a ferroelectric is calculated unpolarised. The superlattice's free planes can polarise. In five junctions with a titanate, barring their moves in the plane changed the r²SCAN line-up by up to 0.05 eV. Relaxed in the DFT code's r²SCAN, eleven alloys' lattice constants lay from 0.1% below to 0.8% above the interpolated ones, so an alloy's strains can be out by that much. Two B cations in equal amounts are in rock-salt order, whose gap may be far from a random alloy's. The layers share an AO plane at one interface and a BO₂ plane at the other, and the barriers are the mean of the two. Those planes leave no charge even where the cations' valences differ, so any electron gas is left out.", "definitions": "The barrier for electrons is the second layer's conduction edge less the first's, and that for holes is the first's valence edge less the second's. Of the four methods, the last is the result, and the only one that the check against measurements speaks of. The substrate only sets the lattice in the plane. Strain is positive under tension, against a lattice that in an alloy is interpolated linearly between calculated ones.", "barriers_from_the_first_layer_into_the_second_eV": {"r²SCAN": {"electrons": 0.769, "holes": -0.446}, "HSE06": {"electrons": 0.871, "holes": -0.332}, "dielectric-dependent hybrid": {"electrons": 0.837, "holes": -0.413}, "that hybrid with spin–orbit coupling": {"electrons": 0.858, "holes": -0.496}}, "calculated_alignment": "staggered (type II)", "layers": [{"material": "KNbO₃", "is_an_ordered_model_of_an_alloy": false, "strains_along_the_cell_vectors_in_the_plane_percent": [-1.73, -1.73], "principal_strains_in_the_plane_percent": [-1.73, -1.73], "strain_along_the_growth_percent": 0.68, "mean_bonds_A": {"Nb–O": 1.98}, "mean_B_O_B_angles_degrees": {"in the plane": 179.9, "across the plane": 180.0}, "electronic_permittivity_r2scan": 5.65, "share_of_exact_exchange": 0.177, "orbitals_of_the_edges_r2scan": {"valence": {"O 2p": 1.0}, "conduction": {"Nb 4d": 1.0}}, "gap_eV": {"r²SCAN": 1.991, "HSE06": 2.88, "dielectric-dependent hybrid": 3.007, "that hybrid with spin–orbit coupling": 2.962}, "structure_before_relaxing_A": {"symbols": ["O", "O", "O", "O", "O", "O", "O", "O", "O", "O", "O", "O", "Nb", "Nb", "Nb", "Nb", "K", "K", "K", "K"], "cell": [[5.554, 0.0, 0.0], [0.0, 5.554, 0.0], [0.0, 0.0, 8.076315]], "positions": [[1.24965, 1.52735, -0.201937], [4.02665, 1.24965, 0.201937], [1.52735, 4.30435, -0.201937], [4.30435, 4.02665, 0.201937], [0.277661, 0.0, 2.019079], [2.499339, 2.777, 2.019079], [1.24965, 1.52735, 4.240094], [4.02665, 1.24965, 3.836221], [1.52735, 4.30435, 4.240094], [4.30435, 4.02665, 3.836221], [-0.277661, 0.0, 6.057236], [3.054661, 2.777, 6.057236], [0.0, 0.0, 0.0], [2.777, 2.777, 0.0], [0.0, 0.0, 4.038157], [2.777, 2.777, 4.038157], [2.777, 0.0, 2.019079], [0.0, 2.777, 2.019079], [2.777, 0.0, 6.057236], [0.0, 2.777, 6.057236]]}, "structure_after_relaxing_A": {"symbols": ["O", "O", "O", "O", "O", "O", "O", "O", "O", "O", "O", "O", "Nb", "Nb", "Nb", "Nb", "K", "K", "K", "K"], "cell": [[5.554, 0.0, 0.0], [0.0, 5.554, 0.0], [0.0, 0.0, 8.04671]], "positions": [[1.386857, 1.390128, 8.04599], [4.163857, 1.386872, 0.00072], [1.390143, 4.167128, 8.04599], [4.167143, 4.163872, 0.00072], [0.00072, 0.00012, 2.011678], [2.77628, 2.77712, 2.011678], [1.386857, 1.390128, 4.024075], [4.163857, 1.386872, 4.022635], [1.390143, 4.167128, 4.024075], [4.167143, 4.163872, 4.022635], [5.55328, -0.00012, 6.035033], [2.77772, 2.77688, 6.035033], [-0.0, 0.0, 0.0], [2.777, 2.777, 0.0], [-0.0, 0.0, 4.023355], [2.777, 2.777, 4.023355], [2.77695, -7.3e-05, 2.011678], [5e-05, 2.776927, 2.011678], [2.77705, 7.3e-05, 6.035033], [-5e-05, 2.777073, 6.035033]]}}, {"material": "AgTaO₃", "is_an_ordered_model_of_an_alloy": false, "strains_along_the_cell_vectors_in_the_plane_percent": [0.0, 0.0], "principal_strains_in_the_plane_percent": [0.0, 0.0], "strain_along_the_growth_percent": 0.07, "mean_bonds_A": {"Ta–O": 1.99}, "mean_B_O_B_angles_degrees": {"in the plane": 161.3, "across the plane": 162.3}, "electronic_permittivity_r2scan": 5.93, "share_of_exact_exchange": 0.169, "orbitals_of_the_edges_r2scan": {"valence": {"O 2p": 0.436, "Ag 4d": 0.559}, "conduction": {"Ta 5d": 1.0}}, "gap_eV": {"r²SCAN": 2.314, "HSE06": 3.42, "dielectric-dependent hybrid": 3.431, "that hybrid with spin–orbit coupling": 3.324}, "structure_before_relaxing_A": {"symbols": ["O", "O", "O", "O", "O", "O", "O", "O", "O", "O", "O", "O", "Ta", "Ta", "Ta", "Ta", "Ag", "Ag", "Ag", "Ag"], "cell": [[5.554, 0.0, 0.0], [0.0, 5.554, 0.0], [0.0, 0.0, 7.854]], "positions": [[1.24965, 1.52735, -0.196364], [4.02665, 1.24965, 0.196364], [1.52735, 4.30435, -0.196364], [4.30435, 4.02665, 0.196364], [0.277681, 0.0, 1.9635], [2.499319, 2.777, 1.9635], [1.52735, 1.24965, 4.123364], [4.30435, 1.52735, 3.730636], [1.24965, 4.02665, 4.123364], [4.02665, 4.30435, 3.730636], [-0.277681, 0.0, 5.8905], [3.054681, 2.777, 5.8905], [0.0, 0.0, 0.0], [2.777, 2.777, 0.0], [0.0, 0.0, 3.927], [2.777, 2.777, 3.927], [2.777, 0.0, 1.9635], [0.0, 2.777, 1.9635], [2.777, 0.0, 5.8905], [0.0, 2.777, 5.8905]]}, "structure_after_relaxing_A": {"symbols": ["O", "O", "O", "O", "O", "O", "O", "O", "O", "O", "O", "O", "Ta", "Ta", "Ta", "Ta", "Ag", "Ag", "Ag", "Ag"], "cell": [[5.554, 0.0, 0.0], [0.0, 5.554, 0.0], [0.0, 0.131086, 7.859649]], "positions": [[1.218605, 1.688135, 7.64296], [3.995605, 1.219952, 0.21669], [1.558395, 4.465135, 7.64296], [4.335395, 3.996952, 0.21669], [0.306145, 0.032772, 1.964912], [2.470855, 2.809772, 1.964912], [1.558395, 1.285495, 4.146514], [4.335395, 1.622592, 3.713135], [1.218605, 4.062495, 4.146514], [3.995605, 4.399592, 3.713135], [5.247855, 0.098315, 5.894737], [3.083145, 2.875315, 5.894737], [0.0, -0.0, 0.0], [2.777, 2.777, -0.0], [0.0, 0.065543, 3.929825], [2.777, 2.842543, 3.929825], [2.769594, 0.032772, 1.964912], [0.007406, 2.809772, 1.964912], [2.784406, 0.098315, 5.894737], [-0.007406, 2.875315, 5.894737]]}}], "superlattice": {"thicknesses_A": {"AgTaO₃": 21.6, "KNbO₃": 26.2}, "atoms_held": [1, 3, 6, 8, 11, 14, 17, 20, 23, 26, 29, 31, 34, 36, 39, 42, 45, 48, 51, 53, 56, 59, 63, 66, 70, 73, 76, 79, 82, 85, 89, 92, 95, 98, 102, 105, 108, 111, 115, 118], "structure_before_relaxing_A": {"symbols": ["O", "O", "O", "O", "O", "O", "O", "O", "O", "O", "O", "O", "O", "O", "O", "O", "O", "O", "O", "O", "O", "O", "O", "O", "O", "O", "O", "O", "O", "O", "O", "O", "O", "Ta", "Ta", "Ta", "Ta", "Ta", "Ta", "Ta", "Ta", "Ta", "Ta", "Ta", "Ag", "Ag", "Ag", "Ag", "Ag", "Ag", "Ag", "Ag", "Ag", "Ag", "Ag", "O", "O", "O", "O", "O", "O", "O", "O", "O", "O", "O", "O", "O", "O", "O", "O", "O", "O", "O", "O", "O", "O", "O", "O", "O", "O", "O", "O", "O", "O", "O", "O", "O", "O", "O", "O", "O", "O", "O", "Nb", "Nb", "Nb", "Nb", "Nb", "Nb", "Nb", "Nb", "Nb", "Nb", "Nb", "Nb", "Nb", "K", "K", "K", "K", "K", "K", "K", "K", "K", "K", "K", "K", "K"], "cell": [[5.554, 0.0, 0.0], [0.0, 5.554, 0.0], [0.0, 0.360487, 47.765842]], "positions": [[1.218605, 1.917535, 47.549153], [1.218605, 1.688135, 7.64296], [1.218605, 1.819221, 15.502609], [3.995605, 1.351038, 8.076339], [3.995605, 1.482124, 15.935988], [1.558395, 4.694535, 47.549153], [1.558395, 4.465135, 7.64296], [1.558395, 4.596221, 15.502609], [4.335395, 4.128038, 8.076339], [4.335395, 4.259124, 15.935988], [0.306145, 0.032772, 1.964912], [0.306145, 0.163858, 9.824561], [0.306145, 0.294944, 17.68421], [2.470855, 2.809772, 1.964912], [2.470855, 2.940858, 9.824561], [2.470855, 3.071944, 17.68421], [1.558395, 1.285495, 4.146514], [1.558395, 1.416581, 12.006163], [1.558395, 1.547667, 19.865812], [4.335395, 1.622592, 3.713135], [4.335395, 1.753678, 11.572784], [4.335395, 1.884764, 19.432433], [1.218605, 4.062495, 4.146514], [1.218605, 4.193581, 12.006163], [1.218605, 4.324667, 19.865812], [3.995605, 4.399592, 3.713135], [3.995605, 4.530678, 11.572784], [3.995605, 4.661764, 19.432433], [5.247855, 0.098315, 5.894737], [5.247855, 0.229401, 13.754386], [3.083145, 2.875315, 5.894737], [3.083145, 3.006401, 13.754386], [3.083145, 3.137487, 21.614035], [0.0, -0.0, -0.0], [0.0, 0.131086, 7.859649], [0.0, 0.262172, 15.719298], [2.777, 2.908086, 7.859649], [2.777, 3.039172, 15.719298], [0.0, 0.065543, 3.929825], [0.0, 0.196629, 11.789474], [0.0, 0.327715, 19.649123], [2.777, 2.842543, 3.929825], [2.777, 2.973629, 11.789474], [2.777, 3.104715, 19.649123], [2.769594, 0.032772, 1.964912], [2.769594, 0.163858, 9.824561], [2.769594, 0.294944, 17.68421], [0.007406, 2.809772, 1.964912], [0.007406, 2.940858, 9.824561], [0.007406, 3.071944, 17.68421], [2.784406, 0.098315, 5.894737], [2.784406, 0.229401, 13.754386], [5.546594, 2.875315, 5.894737], [5.546594, 3.006401, 13.754386], [5.546594, 3.137487, 21.614035], [1.386857, 1.750615, 23.624992], [1.386857, 1.750615, 31.671702], [1.386857, 1.750615, 39.718412], [4.163857, 1.747359, 23.626432], [4.163857, 1.747359, 31.673142], [4.163857, 1.747358, 39.719852], [4.163857, 1.386872, 0.00072], [1.390143, 4.527614, 23.624992], [1.390143, 4.527614, 31.671702], [1.390143, 4.527614, 39.718412], [4.167143, 4.524358, 23.626432], [4.167143, 4.524358, 31.673142], [4.167143, 4.524358, 39.719852], [4.167143, 4.163872, 0.00072], [0.00072, 0.360607, 25.63739], [0.00072, 0.360607, 33.6841], [0.00072, 0.360607, 41.73081], [2.77628, 3.137606, 25.63739], [2.77628, 3.137606, 33.6841], [2.77628, 3.137607, 41.73081], [1.386857, 1.750615, 27.649787], [1.386857, 1.750615, 35.696497], [1.386857, 1.750615, 43.743207], [4.163857, 1.747359, 27.648347], [4.163857, 1.747358, 35.695057], [4.163857, 1.747359, 43.741767], [1.390143, 4.527614, 27.649787], [1.390143, 4.527614, 35.696497], [1.390143, 4.527614, 43.743207], [4.167143, 4.524358, 27.648347], [4.167143, 4.524358, 35.695057], [4.167143, 4.524358, 43.741767], [5.55328, 0.360367, 21.614035], [5.55328, 0.360367, 29.660745], [5.55328, 0.360367, 37.707455], [5.55328, 0.360367, 45.754165], [2.77772, 3.137366, 29.660745], [2.77772, 3.137366, 37.707455], [2.77772, 3.137366, 45.754165], [0.0, 0.360487, 23.625712], [0.0, 0.360487, 31.672422], [0.0, 0.360487, 39.719132], [2.777, 3.137486, 23.625712], [2.777, 3.137487, 31.672422], [2.777, 3.137487, 39.719132], [2.777, 2.777, -0.0], [0.0, 0.360487, 27.649067], [0.0, 0.360487, 35.695777], [0.0, 0.360487, 43.742487], [2.777, 3.137486, 27.649067], [2.777, 3.137487, 35.695777], [2.777, 3.137486, 43.742487], [2.77695, 0.360414, 25.63739], [2.77695, 0.360414, 33.6841], [2.77695, 0.360414, 41.73081], [5e-05, 3.137414, 25.63739], [5e-05, 3.137414, 33.6841], [5e-05, 3.137413, 41.73081], [2.77705, 0.36056, 21.614035], [2.77705, 0.36056, 29.660745], [2.77705, 0.36056, 37.707455], [2.77705, 0.36056, 45.754165], [5.55395, 3.137559, 29.660745], [5.55395, 3.137559, 37.707455], [5.55395, 3.137559, 45.754165]]}, "structure_after_relaxing_A": {"symbols": ["O", "O", "O", "O", "O", "O", "O", "O", "O", "O", "O", "O", "O", "O", "O", "O", "O", "O", "O", "O", "O", "O", "O", "O", "O", "O", "O", "O", "O", "O", "O", "O", "O", "Ta", "Ta", "Ta", "Ta", "Ta", "Ta", "Ta", "Ta", "Ta", "Ta", "Ta", "Ag", "Ag", "Ag", "Ag", "Ag", "Ag", "Ag", "Ag", "Ag", "Ag", "Ag", "O", "O", "O", "O", "O", "O", "O", "O", "O", "O", "O", "O", "O", "O", "O", "O", "O", "O", "O", "O", "O", "O", "O", "O", "O", "O", "O", "O", "O", "O", "O", "O", "O", "O", "O", "O", "O", "O", "O", "Nb", "Nb", "Nb", "Nb", "Nb", "Nb", "Nb", "Nb", "Nb", "Nb", "Nb", "Nb", "Nb", "K", "K", "K", "K", "K", "K", "K", "K", "K", "K", "K", "K", "K"], "cell": [[5.554, 0.0, 0.0], [0.0, 5.554, 0.0], [0.0, 0.360487, 47.765842]], "positions": [[1.314358, 1.823638, 47.64573], [1.218605, 1.688135, 7.64296], [1.19978, 1.839518, 15.535527], [3.995605, 1.351038, 8.076339], [3.976188, 1.461409, 15.936089], [1.477365, 4.607237, 47.64573], [1.558395, 4.465135, 7.64296], [1.579211, 4.616365, 15.501934], [4.335395, 4.128038, 8.076339], [4.363625, 4.233504, 15.905403], [0.229989, -0.000328, 1.967194], [0.306145, 0.163858, 9.824561], [0.255839, 0.271236, 17.682003], [2.549801, 2.780498, 1.970788], [2.470855, 2.940858, 9.824561], [2.523398, 3.144928, 17.677917], [1.587125, 1.259641, 4.116956], [1.558395, 1.416581, 12.006163], [1.538034, 1.569715, 19.721066], [4.373739, 1.664076, 3.73758], [4.335395, 1.753678, 11.572784], [4.317389, 1.877287, 19.518712], [1.189255, 4.035719, 4.117835], [1.218605, 4.193581, 12.006163], [1.206778, 4.322108, 19.868375], [3.956773, 4.442634, 3.737656], [3.995605, 4.530678, 11.572784], [3.983237, 4.679542, 19.525502], [5.258733, 0.090471, 5.896003], [5.247855, 0.229401, 13.754386], [3.073206, 2.867172, 5.897124], [3.083145, 3.006401, 13.754386], [2.935224, 3.099122, 21.634491], [-0.001985, 0.061337, -0.008596], [0.0, 0.131086, 7.859649], [0.010044, 0.221693, 15.712936], [2.777, 2.908086, 7.859649], [2.783887, 3.004387, 15.719878], [0.005193, 0.125554, 3.930997], [0.0, 0.196629, 11.789474], [0.009234, 0.280268, 19.647331], [2.774887, 2.904532, 3.932172], [2.777, 2.973629, 11.789474], [2.773929, 3.0649, 19.650552], [2.777963, 0.090145, 1.942956], [2.769594, 0.163858, 9.824561], [2.772742, 0.274003, 17.68504], [-0.00253, 2.857489, 1.940528], [0.007406, 2.940858, 9.824561], [0.004782, 3.040581, 17.698559], [2.786545, 0.111255, 5.89878], [2.784406, 0.229401, 13.754386], [5.545716, 2.887422, 5.898315], [5.546594, 3.006401, 13.754386], [5.54887, 3.05564, 21.657769], [1.368932, 1.776605, 23.598332], [1.386857, 1.750615, 31.671702], [1.373509, 1.786819, 39.713818], [4.1681, 1.752128, 23.710429], [4.163857, 1.747359, 31.673142], [4.179212, 1.786212, 39.72249], [4.063195, 1.275045, 0.082465], [1.397383, 4.539255, 23.585223], [1.390143, 4.527614, 31.671702], [1.402795, 4.564364, 39.713945], [4.146733, 4.5492, 23.679658], [4.167143, 4.524358, 31.673142], [4.152189, 4.563771, 39.722834], [4.28173, 4.046946, 0.080582], [0.041232, 0.349048, 25.645694], [0.00072, 0.360607, 33.6841], [0.013561, 0.367424, 41.730307], [2.75654, 3.138517, 25.64333], [2.77628, 3.137606, 33.6841], [2.763851, 3.143913, 41.727277], [1.423837, 1.728615, 27.663297], [1.386857, 1.750615, 35.696497], [1.402434, 1.725502, 43.760279], [4.201228, 1.754407, 27.641387], [4.163857, 1.747358, 35.695057], [4.154966, 1.729371, 43.714136], [1.425048, 4.531263, 27.669035], [1.390143, 4.527614, 35.696497], [1.375341, 4.503725, 43.75942], [4.200915, 4.504781, 27.645425], [4.167143, 4.524358, 35.695057], [4.17835, 4.506502, 43.713129], [5.463239, 0.415706, 21.639426], [5.555866, 0.357987, 29.663913], [5.55328, 0.360367, 37.707455], [5.492465, 0.360293, 45.754421], [2.789839, 3.132842, 29.664114], [2.77772, 3.137366, 37.707455], [2.839999, 3.140661, 45.744857], [-0.009884, 0.266605, 23.629331], [0.0, 0.360487, 31.672422], [0.000723, 0.306607, 39.716362], [2.782616, 3.04234, 23.639727], [2.777, 3.137487, 31.672422], [2.775912, 3.083427, 39.719658], [2.75361, 2.843648, -0.007639], [-0.061063, 0.346321, 27.649666], [0.0, 0.360487, 35.695777], [-0.005821, 0.436587, 43.736178], [2.71255, 3.124646, 27.656857], [2.777, 3.137487, 35.695777], [2.778292, 3.214339, 43.741265], [2.765329, 0.33288, 25.650576], [2.77695, 0.360414, 33.6841], [2.776155, 0.369668, 41.727144], [-0.009879, 3.108953, 25.642811], [5e-05, 3.137414, 33.6841], [-0.000279, 3.146803, 41.727033], [2.771909, 0.297844, 21.666367], [2.766935, 0.355314, 29.6677], [2.77705, 0.36056, 37.707455], [2.772848, 0.40434, 45.734071], [5.54289, 3.131644, 29.666535], [5.55395, 3.137559, 37.707455], [5.553339, 3.176721, 45.73506]]}}, "run_times": ["r²SCAN relaxation of a strained layer in the DFT code, 4 runs (20 atoms): 20 to 43 s each on 16 vCPUs (AMD EPYC, Intel Xeon).", "r²SCAN bands and permittivity of a strained layer in the DFT code, 2 runs (20 atoms): 81 to 118 s each on 16 vCPUs (Intel Xeon).", "r²SCAN, HSE06, dielectric-dependent hybrid and spin–orbit levels of a strained layer in the DFT code, 2 runs (20 atoms): 111 to 158 s each on 16 vCPUs (AMD EPYC, Intel Xeon).", "r²SCAN relaxation of the superlattice (120 atoms): 367 s on 16 vCPUs (Intel Xeon)."]}